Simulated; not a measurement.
{"formula": "ZrTa2Te6", "space_group": "C2/m", "property": "relaxed structure and formation energy", "method": {"name": "r²SCAN+rVV10", "program": "dft", "known_error": "On layered crystals in our tests, it missed measured formation enthalpies by 0.08 eV per atom and volumes by 1.9% on average. Its competing phases and elements may have used any of our builds. Put on one zero, their energies agreed within 0.13 meV per atom in nine of ten, but about one magnetic run in fifty ended in another state."}, "notes": ["A learned potential took the relaxation's first steps, and DFT finished it. No distortion of lower symmetry was looked for, except any that an order of spins or orbitals brings, so the crystal may be unstable against one.", "The values with spin–orbit coupling rest on a further run, with no atom moved. All the others leave it out.", "The hull is built from a list of measured and predicted phases of these elements, in the same method. Most of those were relaxed by a learned potential and then loosely by DFT, which in a few left the potential's cell as it was.", "In our tests the cohesive energies of 22 transition metals missed by 0.4 eV per atom on average, and a compound carries its elements' errors in proportion.", "The states at the Fermi level are averaged over about 0.1 eV.", "A label such as Te1 counts that element's sites, in the structure's order.", "The formation energy is relative to ω-Zr (lower in r²SCAN+rVV10 than its usual form), bcc Ta and trigonal Te.", "Our list of phases has no other structure of this formula, so none was compared."], "values": {"formation_energy_eV_per_atom": -0.595, "energy_above_hull_meV_per_atom": 42, "cohesive_energy_eV_per_atom": 4.78, "band_gap_eV": 0.0, "states_at_fermi_level_per_eV_per_atom": 0.61, "unenhanced_sommerfeld_coefficient_mJ_per_K2_per_mol_of_atoms": 1.44, "density_g_per_cm3": 7.93, "volume_Å3_per_atom": 28.35, "magnetic_order": "none", "list_of_orders": [{"order": "parallel spins (0.2 μB on Ta)", "energy_meV_per_magnetic_atom": -2.8}, {"order": "no moments", "energy_meV_per_magnetic_atom": 0}], "formation_energy_with_spin_orbit_eV_per_atom": -0.591, "band_gap_with_spin_orbit_eV": 0.0, "states_at_fermi_level_with_spin_orbit_per_eV_per_atom": 0.62, "dimensions_of_bonding": 2, "is_polar": false, "nearest_neighbours_Å": {"Ta–Te": 2.78, "Zr–Te": 2.87}, "neighbours": {"Zr": "6 Te (4 at 2.87 and 2 at 2.88 Å) and 2 Zr at 3.78 Å [ZrTe₆ octahedron, angles 82 to 98°]", "Ta": "6 Te at 2.78 to 2.84 Å and 2 Ta at 3.65 Å [TaTe₆ octahedron, angles 83 to 98°]", "Te1": "2 Ta at 2.81 Å and 1 Zr at 2.88 Å", "Te2": "3 Ta (1 at 2.78 and 2 at 2.80 Å)", "Te3": "1 Ta at 2.84 Å and 2 Zr at 2.87 Å"}, "shortest_distances_of_other_pairs_Å": {"Zr–Ta": 3.86}, "lowest_mixture_of_other_formulas": [{"formula": "TaTe2", "space_group": "C2/m", "share_of_atoms": 0.667, "formation_energy_eV_per_atom": -0.428, "structure_is_from": "the Materials Project"}, {"formula": "ZrTe2", "space_group": "P-3m1", "share_of_atoms": 0.333, "formation_energy_eV_per_atom": -1.057, "structure_is_from": "the Materials Project"}], "energy_above_that_mixture_meV_per_atom": 42}, "structure": {"cell": {"a": 15.192, "b": 3.78, "c": 9.489, "beta": 110.56}, "sites": [["Zr", "2a", 0, 0, 0], ["Ta", "4i", 0.3288, 0, 0.6585], ["Te", "4i", 0.0293, 0, 0.3165], ["Te", "4i", 0.3101, 0, 0.3567], ["Te", "4i", 0.3524, 0, 0.9688]], "relaxed_in": "r²SCAN+rVV10", "before_relaxation": {"source": "a calculated one from the Alexandria database", "space_group": "C2/m", "cell": {"a": 15.68, "b": 3.765, "c": 9.706, "beta": 112.74}, "sites": [["Zr", "2a", 0, 0, 0], ["Ta", "4i", 0.3287, 0, 0.6578], ["Te", "4i", 0.0307, 0, 0.314], ["Te", "4i", 0.3084, 0, 0.3586], ["Te", "4i", 0.3537, 0, 0.9658]]}}, "notes_on_the_results": {"notes": ["Through its 6 Te, Zr shares edges with 2 Zr and 4 Ta. Through its 6 Te, Ta shares edges with 2 Zr and 4 Ta.", "The strongest bonds, judged by their lengths, form layers, and the shortest contact between those is Te–Te at 3.86 Å.", "This is the lowest state found from 14 collinear starts. The list's distances and energies, per Ta, are from rougher runs with fewer k-points, on the structure relaxed from parallel spins. With the two compared states relaxed and with the full k-points, the lowest of them loses its moments."]}, "run_times": {"relaxation_and_ground_state": ["The learned potential PET-MAD, first guess at the structure, which DFT may not use (9 atoms): 14 s on 4 vCPUs (AMD EPYC).", "r²SCAN+rVV10 single point, 6 runs (9 atoms): from 10 s (120 k-points, light settings) to 15 s (160 k-points, light settings) on 4 vCPUs (AMD EPYC), summing to 78 s.", "r²SCAN+rVV10 single point, 14 runs (spin-polarised, light settings): from 6 s (9 atoms, 120 k-points) to 41 s (18 atoms, 80 k-points) on 16 vCPUs (AMD EPYC), summing to 5.4 min.", "r²SCAN+rVV10 relaxation, 10 runs: from 23 s (9 atoms, 432 k-points, 5 steps) to 88 s (18 atoms, 216 k-points, spin-polarised, 5 steps) on 16 vCPUs (AMD EPYC), summing to 9.4 min.", "r²SCAN+rVV10 single point with band energies (9 atoms, 225 k-points, bands at 268 k-points): 18 s on 16 vCPUs (AMD EPYC).", "r²SCAN+rVV10 single point with density of states (9 atoms, 81 k-points, 648-point k-mesh for the density of states): 11 s on 16 vCPUs (AMD EPYC).", "r²SCAN+rVV10+SOC single point with density of states (9 atoms, 81 k-points, 648-point k-mesh for the density of states): 37 s on 16 vCPUs (AMD EPYC).", "Together these used 4.4 vCPU-hours."]}}